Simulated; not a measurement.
{"series": "X• + H₂ → X–H + H (X is the site's own atom), at the dangling bond that H124 leaves in a stack of SiO₂ on Si(110), and in stacks of the same bonding, by the channel's share of Ge", "what_changes": "the channel's share of Ge", "about": "These values are gathered from the members' own records, and the series may have further members that aren't given here. A pair of members is compared in the methods that have both. The methods disagree on it if two put it in opposite orders, each by more than any stated margin, and it's otherwise too close to tell if one is within that margin. Signs are counted likewise. A percentage is null where the mean size is within the margin. Agreement between methods doesn't show that they're right.", "quantities": [{"quantity": "the barrier from the start, in eV", "methods_and_checks": ["Plane-wave PAW DFT, with waves that fade out about a cutoff of 510 eV and end at 561, the one k-point (¼, ¼, ¼) and 0.01 eV of Gaussian smearing. A learned potential proposed each route, and r²SCAN and HSE06 each relaxed its ends and its elastic band, unless a member's note says otherwise. The other hybrids are single points on HSE06's path, and the other functionals on r²SCAN's. Each member has its own lowest route, so the partner atoms can differ, as well as what the series changes. A route has a start and an end. Each is this route's own local minimum, with the reactants or the products side by side, and their lowest form can lie well under it. A site alone was relaxed once from the clean stack's structure, with no search for lower forms. Against 10 measured activation energies of H₂'s reaction with dangling bonds and of the H's loss, with zero-point terms, HSE06 was 0.35 eV off on average (16% of their size). That missed our marks, but beat predicting no change between like cases. The others' mean misses were: HISS 0.36 eV (17%), r²SCAN 0.39 eV (18%). At the Si and Ge of a channel, its barriers counted from H₂ in the gas were on average 0.33 eV too low (21%), and its energies to free an H atom 0.48 eV too high (18%). Some of the measured barriers count from H₂ dissolved in the oxide, which could move that first error by 0.1 eV (6%) either way. Those are all in Si, SiGe, SiC or SiO₂, and no other material's, passivant's or step's energy was checked."], "members": [{"member": "0%: a dangling bond on Si, backed by three Si (a centre of the Pb family), with Si", "note": "In HSE06 the step between the relaxed ends differs from its name, as Si8–Si19 also breaks. In HSE06 the H that is given off ends bonded to Si8, and not as a free atom. In r²SCAN the H that is given off ends bonded to Si8 and Si19, and not as a free atom. The two paths differ in whether Si19–H233 changes, so some of the functionals' spread may come from that.", "HSE06": 0.96, "HISS": 1.07, "LC-ωPBE": 1.06, "r²SCAN": 1.0, "r²SCAN+rVV10": 1.0, "RPBE": 0.9}, {"member": "25%: a dangling bond on Si, backed by three Si (a centre of the Pb family), with Si₀.₇₅Ge₀.₂₅", "note": "In HSE06 and r²SCAN the H that is given off ends bonded to Si19, and not as a free atom.", "HSE06": 0.98, "HISS": 1.09, "LC-ωPBE": 1.08, "r²SCAN": 1.01, "r²SCAN+rVV10": 1.01, "RPBE": 0.9}], "agreement": {"margin": 0.05, "all methods": {"on_each_member's_sign": {"agree": 2, "disagree": 0}, "on_each_pair's_order": {"agree": 0, "disagree": 0, "too_close_to_tell": 1}}, "HISS against HSE06": {"on_each_member's_sign": {"agree": 2, "disagree": 0}, "on_each_pair's_order": {"agree": 0, "disagree": 0, "too_close_to_tell": 1}, "mean_difference": 0.11, "mean_absolute_difference_as_percent_of_the_mean_size": 11.3, "mean_absolute_difference_in_changes_between_members_as_percent_of_their_mean_size": null}, "LC-ωPBE against HSE06": {"on_each_member's_sign": {"agree": 2, "disagree": 0}, "on_each_pair's_order": {"agree": 0, "disagree": 0, "too_close_to_tell": 1}, "mean_difference": 0.1, "mean_absolute_difference_as_percent_of_the_mean_size": 10.3, "mean_absolute_difference_in_changes_between_members_as_percent_of_their_mean_size": null}, "r²SCAN against HSE06": {"on_each_member's_sign": {"agree": 2, "disagree": 0}, "on_each_pair's_order": {"agree": 0, "disagree": 0, "too_close_to_tell": 1}, "mean_difference": 0.035, "mean_absolute_difference_as_percent_of_the_mean_size": 3.6, "mean_absolute_difference_in_changes_between_members_as_percent_of_their_mean_size": null}, "r²SCAN+rVV10 against HSE06": {"on_each_member's_sign": {"agree": 2, "disagree": 0}, "on_each_pair's_order": {"agree": 0, "disagree": 0, "too_close_to_tell": 1}, "mean_difference": 0.035, "mean_absolute_difference_as_percent_of_the_mean_size": 3.6, "mean_absolute_difference_in_changes_between_members_as_percent_of_their_mean_size": null}, "RPBE against HSE06": {"on_each_member's_sign": {"agree": 2, "disagree": 0}, "on_each_pair's_order": {"agree": 0, "disagree": 0, "too_close_to_tell": 1}, "mean_difference": -0.07, "mean_absolute_difference_as_percent_of_the_mean_size": 7.2, "mean_absolute_difference_in_changes_between_members_as_percent_of_their_mean_size": null}}}, {"quantity": "the reverse barrier, in eV", "methods_and_checks": ["Plane-wave PAW DFT, with waves that fade out about a cutoff of 510 eV and end at 561, the one k-point (¼, ¼, ¼) and 0.01 eV of Gaussian smearing. A learned potential proposed each route, and r²SCAN and HSE06 each relaxed its ends and its elastic band, unless a member's note says otherwise. The other hybrids are single points on HSE06's path, and the other functionals on r²SCAN's. Each member has its own lowest route, so the partner atoms can differ, as well as what the series changes. A route has a start and an end. Each is this route's own local minimum, with the reactants or the products side by side, and their lowest form can lie well under it. A site alone was relaxed once from the clean stack's structure, with no search for lower forms. Against 10 measured activation energies of H₂'s reaction with dangling bonds and of the H's loss, with zero-point terms, HSE06 was 0.35 eV off on average (16% of their size). That missed our marks, but beat predicting no change between like cases. The others' mean misses were: HISS 0.36 eV (17%), r²SCAN 0.39 eV (18%). At the Si and Ge of a channel, its barriers counted from H₂ in the gas were on average 0.33 eV too low (21%), and its energies to free an H atom 0.48 eV too high (18%). Some of the measured barriers count from H₂ dissolved in the oxide, which could move that first error by 0.1 eV (6%) either way. Those are all in Si, SiGe, SiC or SiO₂, and no other material's, passivant's or step's energy was checked."], "members": [{"member": "0%: a dangling bond on Si, backed by three Si (a centre of the Pb family), with Si", "note": "In HSE06 the step between the relaxed ends differs from its name, as Si8–Si19 also breaks. In HSE06 the H that is given off ends bonded to Si8, and not as a free atom. In r²SCAN the H that is given off ends bonded to Si8 and Si19, and not as a free atom. The two paths differ in whether Si19–H233 changes, so some of the functionals' spread may come from that.", "HSE06": 0.61, "HISS": 0.64, "LC-ωPBE": 0.53, "r²SCAN": 0.65, "r²SCAN+rVV10": 0.65, "RPBE": 0.69}, {"member": "25%: a dangling bond on Si, backed by three Si (a centre of the Pb family), with Si₀.₇₅Ge₀.₂₅", "note": "In HSE06 and r²SCAN the H that is given off ends bonded to Si19, and not as a free atom.", "HSE06": 0.58, "HISS": 0.56, "LC-ωPBE": 0.51, "r²SCAN": 0.61, "r²SCAN+rVV10": 0.6, "RPBE": 0.64}], "agreement": {"margin": 0.05, "all methods": {"on_each_member's_sign": {"agree": 2, "disagree": 0}, "on_each_pair's_order": {"agree": 0, "disagree": 0, "too_close_to_tell": 1}}, "HISS against HSE06": {"on_each_member's_sign": {"agree": 2, "disagree": 0}, "on_each_pair's_order": {"agree": 0, "disagree": 0, "too_close_to_tell": 1}, "mean_difference": 0.005, "mean_absolute_difference_as_percent_of_the_mean_size": 4.2, "mean_absolute_difference_in_changes_between_members_as_percent_of_their_mean_size": null}, "LC-ωPBE against HSE06": {"on_each_member's_sign": {"agree": 2, "disagree": 0}, "on_each_pair's_order": {"agree": 0, "disagree": 0, "too_close_to_tell": 1}, "mean_difference": -0.075, "mean_absolute_difference_as_percent_of_the_mean_size": 12.6, "mean_absolute_difference_in_changes_between_members_as_percent_of_their_mean_size": null}, "r²SCAN against HSE06": {"on_each_member's_sign": {"agree": 2, "disagree": 0}, "on_each_pair's_order": {"agree": 0, "disagree": 0, "too_close_to_tell": 1}, "mean_difference": 0.035, "mean_absolute_difference_as_percent_of_the_mean_size": 5.9, "mean_absolute_difference_in_changes_between_members_as_percent_of_their_mean_size": null}, "r²SCAN+rVV10 against HSE06": {"on_each_member's_sign": {"agree": 2, "disagree": 0}, "on_each_pair's_order": {"agree": 0, "disagree": 0, "too_close_to_tell": 1}, "mean_difference": 0.03, "mean_absolute_difference_as_percent_of_the_mean_size": 5.0, "mean_absolute_difference_in_changes_between_members_as_percent_of_their_mean_size": null}, "RPBE against HSE06": {"on_each_member's_sign": {"agree": 2, "disagree": 0}, "on_each_pair's_order": {"agree": 0, "disagree": 0, "too_close_to_tell": 1}, "mean_difference": 0.07, "mean_absolute_difference_as_percent_of_the_mean_size": 11.8, "mean_absolute_difference_in_changes_between_members_as_percent_of_their_mean_size": null}}}, {"quantity": "the reaction energy, in eV", "methods_and_checks": ["Plane-wave PAW DFT, with waves that fade out about a cutoff of 510 eV and end at 561, the one k-point (¼, ¼, ¼) and 0.01 eV of Gaussian smearing. A learned potential proposed each route, and r²SCAN and HSE06 each relaxed its ends and its elastic band, unless a member's note says otherwise. The other hybrids are single points on HSE06's path, and the other functionals on r²SCAN's. Each member has its own lowest route, so the partner atoms can differ, as well as what the series changes. A route has a start and an end. Each is this route's own local minimum, with the reactants or the products side by side, and their lowest form can lie well under it. A site alone was relaxed once from the clean stack's structure, with no search for lower forms. Against 10 measured activation energies of H₂'s reaction with dangling bonds and of the H's loss, with zero-point terms, HSE06 was 0.35 eV off on average (16% of their size). That missed our marks, but beat predicting no change between like cases. The others' mean misses were: HISS 0.36 eV (17%), r²SCAN 0.39 eV (18%). At the Si and Ge of a channel, its barriers counted from H₂ in the gas were on average 0.33 eV too low (21%), and its energies to free an H atom 0.48 eV too high (18%). Some of the measured barriers count from H₂ dissolved in the oxide, which could move that first error by 0.1 eV (6%) either way. Those are all in Si, SiGe, SiC or SiO₂, and no other material's, passivant's or step's energy was checked."], "members": [{"member": "0%: a dangling bond on Si, backed by three Si (a centre of the Pb family), with Si", "note": "In HSE06 the step between the relaxed ends differs from its name, as Si8–Si19 also breaks. In HSE06 the H that is given off ends bonded to Si8, and not as a free atom. In r²SCAN the H that is given off ends bonded to Si8 and Si19, and not as a free atom. The two paths differ in whether Si19–H233 changes, so some of the functionals' spread may come from that.", "HSE06": 0.35, "HISS": 0.44, "LC-ωPBE": 0.53, "r²SCAN": 0.34, "r²SCAN+rVV10": 0.35, "RPBE": 0.2}, {"member": "25%: a dangling bond on Si, backed by three Si (a centre of the Pb family), with Si₀.₇₅Ge₀.₂₅", "note": "In HSE06 and r²SCAN the H that is given off ends bonded to Si19, and not as a free atom.", "HSE06": 0.41, "HISS": 0.54, "LC-ωPBE": 0.58, "r²SCAN": 0.4, "r²SCAN+rVV10": 0.41, "RPBE": 0.26}], "agreement": {"margin": 0.05, "all methods": {"on_each_member's_sign": {"agree": 2, "disagree": 0}, "on_each_pair's_order": {"agree": 0, "disagree": 0, "too_close_to_tell": 1}}, "HISS against HSE06": {"on_each_member's_sign": {"agree": 2, "disagree": 0}, "on_each_pair's_order": {"agree": 1, "disagree": 0}, "mean_difference": 0.11, "mean_absolute_difference_as_percent_of_the_mean_size": 28.9, "mean_absolute_difference_in_changes_between_members_as_percent_of_their_mean_size": 66.7}, "LC-ωPBE against HSE06": {"on_each_member's_sign": {"agree": 2, "disagree": 0}, "on_each_pair's_order": {"agree": 0, "disagree": 0, "too_close_to_tell": 1}, "mean_difference": 0.175, "mean_absolute_difference_as_percent_of_the_mean_size": 46.1, "mean_absolute_difference_in_changes_between_members_as_percent_of_their_mean_size": 16.7}, "r²SCAN against HSE06": {"on_each_member's_sign": {"agree": 2, "disagree": 0}, "on_each_pair's_order": {"agree": 1, "disagree": 0}, "mean_difference": -0.01, "mean_absolute_difference_as_percent_of_the_mean_size": 2.6, "mean_absolute_difference_in_changes_between_members_as_percent_of_their_mean_size": 0.0}, "r²SCAN+rVV10 against HSE06": {"on_each_member's_sign": {"agree": 2, "disagree": 0}, "on_each_pair's_order": {"agree": 1, "disagree": 0}, "mean_difference": 0.0, "mean_absolute_difference_as_percent_of_the_mean_size": 0.0, "mean_absolute_difference_in_changes_between_members_as_percent_of_their_mean_size": 0.0}, "RPBE against HSE06": {"on_each_member's_sign": {"agree": 2, "disagree": 0}, "on_each_pair's_order": {"agree": 1, "disagree": 0}, "mean_difference": -0.15, "mean_absolute_difference_as_percent_of_the_mean_size": 39.5, "mean_absolute_difference_in_changes_between_members_as_percent_of_their_mean_size": 0.0}}}, {"quantity": "the top's height over the separated reactants, with the site neutral, any molecule in the gas and any carrier at the band edge of the material that each member names, in eV", "methods_and_checks": ["Plane-wave PAW DFT, with waves that fade out about a cutoff of 510 eV and end at 561, the one k-point (¼, ¼, ¼) and 0.01 eV of Gaussian smearing. A learned potential proposed each route, and r²SCAN and HSE06 each relaxed its ends and its elastic band, unless a member's note says otherwise. The other hybrids are single points on HSE06's path, and the other functionals on r²SCAN's. Each member has its own lowest route, so the partner atoms can differ, as well as what the series changes. A route has a start and an end. Each is this route's own local minimum, with the reactants or the products side by side, and their lowest form can lie well under it. A site alone was relaxed once from the clean stack's structure, with no search for lower forms. Against 10 measured activation energies of H₂'s reaction with dangling bonds and of the H's loss, with zero-point terms, HSE06 was 0.35 eV off on average (16% of their size). That missed our marks, but beat predicting no change between like cases. The others' mean misses were: HISS 0.36 eV (17%), r²SCAN 0.39 eV (18%). At the Si and Ge of a channel, its barriers counted from H₂ in the gas were on average 0.33 eV too low (21%), and its energies to free an H atom 0.48 eV too high (18%). Some of the measured barriers count from H₂ dissolved in the oxide, which could move that first error by 0.1 eV (6%) either way. Those are all in Si, SiGe, SiC or SiO₂, and no other material's, passivant's or step's energy was checked."], "members": [{"member": "0%: a dangling bond on Si, backed by three Si (a centre of the Pb family), with Si", "note": "In HSE06 the step between the relaxed ends differs from its name, as Si8–Si19 also breaks. In HSE06 the H that is given off ends bonded to Si8, and not as a free atom. In r²SCAN the H that is given off ends bonded to Si8 and Si19, and not as a free atom. The two paths differ in whether Si19–H233 changes, so some of the functionals' spread may come from that.", "HSE06": 1.49, "HISS": 1.54, "LC-ωPBE": 1.57, "r²SCAN": 1.47, "r²SCAN+rVV10": 1.38, "RPBE": 1.76}, {"member": "25%: a dangling bond on Si, backed by three Si (a centre of the Pb family), with Si₀.₇₅Ge₀.₂₅", "note": "In HSE06 and r²SCAN the H that is given off ends bonded to Si19, and not as a free atom.", "HSE06": 1.5, "HISS": 1.55, "LC-ωPBE": 1.58, "r²SCAN": 1.48, "r²SCAN+rVV10": 1.38, "RPBE": 1.76}], "agreement": {"margin": 0.05, "all methods": {"on_each_member's_sign": {"agree": 2, "disagree": 0}, "on_each_pair's_order": {"agree": 0, "disagree": 0, "too_close_to_tell": 1}}, "HISS against HSE06": {"on_each_member's_sign": {"agree": 2, "disagree": 0}, "on_each_pair's_order": {"agree": 0, "disagree": 0, "too_close_to_tell": 1}, "mean_difference": 0.05, "mean_absolute_difference_as_percent_of_the_mean_size": 3.3, "mean_absolute_difference_in_changes_between_members_as_percent_of_their_mean_size": null}, "LC-ωPBE against HSE06": {"on_each_member's_sign": {"agree": 2, "disagree": 0}, "on_each_pair's_order": {"agree": 0, "disagree": 0, "too_close_to_tell": 1}, "mean_difference": 0.08, "mean_absolute_difference_as_percent_of_the_mean_size": 5.4, "mean_absolute_difference_in_changes_between_members_as_percent_of_their_mean_size": null}, "r²SCAN against HSE06": {"on_each_member's_sign": {"agree": 2, "disagree": 0}, "on_each_pair's_order": {"agree": 0, "disagree": 0, "too_close_to_tell": 1}, "mean_difference": -0.02, "mean_absolute_difference_as_percent_of_the_mean_size": 1.3, "mean_absolute_difference_in_changes_between_members_as_percent_of_their_mean_size": null}, "r²SCAN+rVV10 against HSE06": {"on_each_member's_sign": {"agree": 2, "disagree": 0}, "on_each_pair's_order": {"agree": 0, "disagree": 0, "too_close_to_tell": 1}, "mean_difference": -0.115, "mean_absolute_difference_as_percent_of_the_mean_size": 7.7, "mean_absolute_difference_in_changes_between_members_as_percent_of_their_mean_size": null}, "RPBE against HSE06": {"on_each_member's_sign": {"agree": 2, "disagree": 0}, "on_each_pair's_order": {"agree": 0, "disagree": 0, "too_close_to_tell": 1}, "mean_difference": 0.265, "mean_absolute_difference_as_percent_of_the_mean_size": 17.7, "mean_absolute_difference_in_changes_between_members_as_percent_of_their_mean_size": null}}}, {"quantity": "the reaction energy between the separated reactants and products, in eV", "methods_and_checks": ["Plane-wave PAW DFT, with waves that fade out about a cutoff of 510 eV and end at 561, the one k-point (¼, ¼, ¼) and 0.01 eV of Gaussian smearing. A learned potential proposed each route, and r²SCAN and HSE06 each relaxed its ends and its elastic band, unless a member's note says otherwise. The other hybrids are single points on HSE06's path, and the other functionals on r²SCAN's. Each member has its own lowest route, so the partner atoms can differ, as well as what the series changes. A route has a start and an end. Each is this route's own local minimum, with the reactants or the products side by side, and their lowest form can lie well under it. A site alone was relaxed once from the clean stack's structure, with no search for lower forms. Against 10 measured activation energies of H₂'s reaction with dangling bonds and of the H's loss, with zero-point terms, HSE06 was 0.35 eV off on average (16% of their size). That missed our marks, but beat predicting no change between like cases. The others' mean misses were: HISS 0.36 eV (17%), r²SCAN 0.39 eV (18%). At the Si and Ge of a channel, its barriers counted from H₂ in the gas were on average 0.33 eV too low (21%), and its energies to free an H atom 0.48 eV too high (18%). Some of the measured barriers count from H₂ dissolved in the oxide, which could move that first error by 0.1 eV (6%) either way. Those are all in Si, SiGe, SiC or SiO₂, and no other material's, passivant's or step's energy was checked."], "members": [{"member": "0%: a dangling bond on Si, backed by three Si (a centre of the Pb family), with Si", "note": "In HSE06 the step between the relaxed ends differs from its name, as Si8–Si19 also breaks. In HSE06 the H that is given off ends bonded to Si8, and not as a free atom. In r²SCAN the H that is given off ends bonded to Si8 and Si19, and not as a free atom. The two paths differ in whether Si19–H233 changes, so some of the functionals' spread may come from that.", "HSE06": 1.17, "HISS": 1.1, "LC-ωPBE": 1.04, "r²SCAN": 1.29, "r²SCAN+rVV10": 1.26, "RPBE": 1.42}, {"member": "25%: a dangling bond on Si, backed by three Si (a centre of the Pb family), with Si₀.₇₅Ge₀.₂₅", "note": "In HSE06 and r²SCAN the H that is given off ends bonded to Si19, and not as a free atom.", "HSE06": 1.18, "HISS": 1.1, "LC-ωPBE": 1.03, "r²SCAN": 1.3, "r²SCAN+rVV10": 1.27, "RPBE": 1.44}], "agreement": {"margin": 0.05, "all methods": {"on_each_member's_sign": {"agree": 2, "disagree": 0}, "on_each_pair's_order": {"agree": 0, "disagree": 0, "too_close_to_tell": 1}}, "HISS against HSE06": {"on_each_member's_sign": {"agree": 2, "disagree": 0}, "on_each_pair's_order": {"agree": 0, "disagree": 0, "too_close_to_tell": 1}, "mean_difference": -0.075, "mean_absolute_difference_as_percent_of_the_mean_size": 6.4, "mean_absolute_difference_in_changes_between_members_as_percent_of_their_mean_size": null}, "LC-ωPBE against HSE06": {"on_each_member's_sign": {"agree": 2, "disagree": 0}, "on_each_pair's_order": {"agree": 0, "disagree": 0, "too_close_to_tell": 1}, "mean_difference": -0.14, "mean_absolute_difference_as_percent_of_the_mean_size": 11.9, "mean_absolute_difference_in_changes_between_members_as_percent_of_their_mean_size": null}, "r²SCAN against HSE06": {"on_each_member's_sign": {"agree": 2, "disagree": 0}, "on_each_pair's_order": {"agree": 0, "disagree": 0, "too_close_to_tell": 1}, "mean_difference": 0.12, "mean_absolute_difference_as_percent_of_the_mean_size": 10.2, "mean_absolute_difference_in_changes_between_members_as_percent_of_their_mean_size": null}, "r²SCAN+rVV10 against HSE06": {"on_each_member's_sign": {"agree": 2, "disagree": 0}, "on_each_pair's_order": {"agree": 0, "disagree": 0, "too_close_to_tell": 1}, "mean_difference": 0.09, "mean_absolute_difference_as_percent_of_the_mean_size": 7.7, "mean_absolute_difference_in_changes_between_members_as_percent_of_their_mean_size": null}, "RPBE against HSE06": {"on_each_member's_sign": {"agree": 2, "disagree": 0}, "on_each_pair's_order": {"agree": 0, "disagree": 0, "too_close_to_tell": 1}, "mean_difference": 0.255, "mean_absolute_difference_as_percent_of_the_mean_size": 21.7, "mean_absolute_difference_in_changes_between_members_as_percent_of_their_mean_size": null}}}]}